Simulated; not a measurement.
{"material": "amorphous Ta₅₀Ti₂₂Ge₂₀Nb₈ oxide", "nominal_atomic_percent": {"Ge": 6.08, "Nb": 2.43, "O": 69.6, "Ta": 15.2, "Ti": 6.69}, "how_its_cells_were_made": "The learned potential PET-MAD-S 1.6 cooled 6 melts of about 102 atoms (starting temperature 3600 to 4400 K) at 79 to 97 K/ps, with its pressure corrected to DFT's, to 45% of their starting temperature, and then to 300 K in a few ps. VASP, in r²SCAN+rVV10 without spin, then relaxed each glass's atoms and volume at 0 K. Springs kept the hot anions from pairing. So fast a quench leaves more disorder than a real glass has, and the composition may really crystallise or unmix.", "cell": "Number 5 of 6. One cell's values scatter about the glass's.", "atoms_in_the_cell": {"Ge": 6, "Nb": 3, "O": 71, "Ta": 15, "Ti": 7}, "structure": {"method": "A learned potential's quench, last relaxed in r²SCAN+rVV10 by our DFT code.", "cubic_cell_side_angstrom": 11.266, "positions_angstrom": {"Ge": [[4.94, 7.01, 0.55], [5.68, 4.04, 0.21], [9.49, 4.94, 5.48], [5.09, 7.2, 5.05], [9.34, 8.68, 2.53], [8.33, 2.87, 10.33]], "Nb": [[6.5, 4.12, 4.79], [8.94, 1.32, 5.81], [10.61, 3.0, 8.28]], "O": [[8.28, 2.63, 0.89], [11.18, 4.7, 8.3], [7.66, 8.79, 2.91], [10.13, 2.91, 10.37], [0.46, 1.56, 9.21], [9.38, 8.65, 0.83], [6.69, 3.29, 3.07], [0.75, 2.28, 7.0], [0.18, 7.9, 10.56], [4.76, 0.02, 10.02], [4.94, 3.55, 5.5], [10.16, 0.22, 11.14], [7.21, 10.74, 0.88], [9.72, 6.52, 6.11], [4.0, 9.21, 7.99], [1.01, 5.46, 10.48], [5.45, 3.91, 8.01], [9.21, 1.65, 3.68], [6.67, 11.12, 3.71], [10.84, 0.76, 5.32], [11.2, 4.89, 4.68], [0.63, 7.32, 7.96], [0.49, 9.76, 0.82], [9.32, 6.56, 9.29], [4.05, 4.08, 10.93], [7.63, 4.83, 6.35], [8.29, 10.87, 5.87], [1.21, 3.14, 0.57], [5.85, 5.56, 1.08], [8.59, 3.49, 8.57], [2.42, 4.08, 5.91], [7.46, 1.37, 9.95], [3.23, 6.62, 0.37], [0.88, 7.53, 5.07], [6.81, 6.4, 8.52], [11.19, 1.46, 1.89], [6.55, 8.81, 7.97], [10.07, 10.14, 3.23], [1.98, 0.65, 11.22], [1.51, 7.89, 2.54], [9.7, 1.16, 7.6], [9.26, 8.65, 7.23], [5.36, 8.26, 1.67], [2.03, 11.14, 7.93], [10.98, 10.21, 9.02], [4.52, 9.95, 3.47], [4.84, 11.13, 1.25], [2.92, 9.98, 5.48], [10.16, 4.05, 2.11], [7.03, 4.15, 10.3], [2.69, 9.16, 10.45], [6.19, 8.54, 5.12], [5.68, 2.34, 0.65], [8.54, 4.54, 4.05], [5.45, 7.72, 10.3], [5.91, 5.84, 4.29], [10.0, 3.37, 6.22], [10.14, 7.23, 3.14], [1.07, 2.48, 3.88], [2.76, 3.92, 8.65], [0.16, 9.81, 6.4], [1.5, 10.73, 3.52], [3.69, 1.56, 7.09], [2.91, 9.57, 1.58], [7.46, 2.36, 5.6], [5.43, 11.08, 6.39], [8.61, 9.28, 9.85], [1.44, 5.21, 2.57], [4.78, 6.73, 6.7], [3.6, 7.55, 4.21], [3.53, 6.49, 8.96]], "Ta": [[3.76, 3.36, 7.13], [3.35, 10.67, 0.02], [3.62, 10.75, 6.96], [0.24, 1.5, 11.12], [2.85, 9.24, 3.57], [6.16, 0.68, 11.14], [5.03, 7.67, 8.39], [0.19, 0.01, 7.64], [2.82, 5.23, 10.09], [6.18, 9.89, 2.31], [11.17, 0.35, 3.48], [8.19, 8.05, 8.6], [8.56, 3.07, 2.67], [0.67, 3.57, 2.29], [10.97, 7.97, 6.52]], "Ti": [[0.55, 6.64, 3.52], [11.12, 6.47, 9.41], [7.07, 4.65, 8.16], [6.61, 10.3, 5.33], [0.82, 3.38, 5.51], [10.28, 9.63, 10.82], [1.57, 8.41, 0.59]]}}, "density": {"method": "The volume that VASP's r²SCAN+rVV10 gave after the learned potential's quench.", "known_error": "It was 4% from the measured density (root mean square) in 45 oxide glasses and dense films.", "g_per_cm3": 5.69}, "thermal_conductivity": {"method": "Calculated by the harmonic theory of Allen and Feldman, in r²SCAN+rVV10 without spin, by our plane-wave PAW DFT code. That relaxed the cell's atoms again at its volume, to 0.003 eV/Å, and found its force constants by perturbation theory, at 500 eV and Γ. They were interpolated to 4×4×4 wavevectors, with the long-ranged forces of the Born charges. A mode's diffusivity sums its couplings to the others by the heat flux, and we gave that sum's delta function a Gaussian's standard deviation of 1.1 meV, which is four spacings of the lower half of the modes. The modes have Bose–Einstein statistics, and the structure is frozen at every temperature. Anharmonicity, the long free paths of sound waves, any electrons' heat and a film's interfaces are left out.", "known_error": "It usually reads low, and it failed its check on films. For about 55 bulk oxide glasses at room temperature, it gave a median 0.8 of the measured value, and 0.65 to 1.1 for eight in ten. About a quarter of those were measured as diffusivities, which we multiplied by our own heat capacities. For 19 oxide and nitride films the median was 0.8 too, but that range was 0.5 to 1.6, and it predicted the changes between one laboratory's films no better than assuming none. In–Zn and In–Ga–Zn oxides read 0.45 to 0.75, and no oxide of Hf or Zr could be checked. Other temperatures are nearly unchecked, and the cold values can be much lower still, as Si₃N₄'s was at 100 K.", "at_300_k_w_per_m_k": 0.641, "along_x_y_and_z_at_300_k_w_per_m_k": [0.629, 0.648, 0.646], "by_temperature_w_per_m_k": {"100 K": 0.338, "150 K": 0.453, "200 K": 0.535, "250 K": 0.595, "300 K": 0.641, "400 K": 0.702, "500 K": 0.737, "600 K": 0.76}}, "dielectric_response": {"method": "Perturbation theory in r²SCAN+rVV10 by our DFT code, on a shifted 2×2×2 mesh, with the ions' part from the harmonic modes at Γ. One soft mode can dominate that part in a cell.", "known_error": "These weren't themselves checked against measurements. In 356 oxide cells both constants were a median 2% above those of a method in VASP, whose static constant erred by about 25% against measured oxides. That one was 1.6 to 1.8 times too high for five of nine films with much La or Zr, and only 0.4 to 0.6 of the four highest measured constants, those of Nb₂O₅, SrTa₂O₆, LaLuO₃ and a bismuth borate.", "electronic_dielectric_constant": 4.03, "static_dielectric_constant": 15.6, "mean_born_charges_e": {"Ge": 4.01, "Nb": 5.66, "O": -2.31, "Ta": 5.92, "Ti": 4.89}}, "run_times": ["r²SCAN+rVV10 relaxation, perturbation theory with a field and Allen–Feldman sums in our DFT code (102 atoms): 681 s on 16 vCPUs (AMD EPYC)."]}